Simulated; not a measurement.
{"step": "SiN(CH3)2* + H* → HN(CH3)2* + Si*", "face": "TaSi₂(10-12)", "about": "Part of a network of reactions for the thermal atomic layer deposition of TaSi2 on itself. The slab was cut from the crystal at rev-vdW-DF2's lattice (a = 4.800, c = 6.586 Å), and is 7.6 Å thick, with its lowest 52% of atoms held and Si outermost. In rev-vdW-DF2 it had the lowest surface energy of 24 endings of 6 low-index faces that aren't polar, each in its smallest cell, at chemical potentials midway between those of the film's equilibria with its two neighbouring solids. In rev-vdW-DF2's tests of this slab with Cl, CO and an adatom, a finer k-mesh than the energies' moved an energy of adsorption by up to 0.009 eV (0.6%), a wider cell (where the site was the same) by 0.01 eV (0.7%), and more held layers by 0.06 eV (3.8%), where the percentages are of those energies' mean size.", "method": "Plane-wave PAW DFT in our DFT code. rev-vdW-DF2 made the structures and vibrations, from starts that learned potentials proposed, and r²SCAN+rVV10, optB88-vdW and RPBE are single points on those structures. optB88-vdW is close kin to rev-vdW-DF2, so their agreement shows little, and RPBE has no dispersion, so it binds large fragments too weakly. A star marks what is adsorbed. Each fragment is alone in its cell on a clean face, where a film that grows is crowded and rough. Energies are electronic, with no zero-point energy unless they say so. The slab is Ta27Si60, with its lowest 45 atoms held, in a cell of 1.53 nm² by 25 Å, with a dipole correction. Its k-mesh is 2×2 shifted for structures and 3×3 shifted for energies, which are extrapolated from a Gaussian smearing of 0.2 eV. Each energy had a search for lower electronic states. rev-vdW-DF2's also tested for a magnet, and the other methods have spin only where it found one. Wavenumbers are with the slab held still, so by the reduced mass the stretch of a bond to one of its atoms is too low, by up to about half where that atom is much the lighter. Reactants and products are each at their lowest found, and apart, from runs that aren't among those timed here. Atoms count as bonded within 1.22 times the sum of their covalent radii plus 0.1 Å, and hollows of different stacking aren't told apart.", "search": "The learned potential PET-MAD began 36 scans and 80 guesses with the bonds half made, and refined the lowest, which it also tried at 24 other places. Another learned potential climbed from 32 copies of the lowest tops. DFT tried 3 of the lowest paths, and a lower one may exist. Moves between sites and conformers are taken to be faster than the step. One calculator jumped between all these structures, which is the likely cause of any warning on its trajectory's energy.", "known_errors": ["Against 15 barriers of small molecules on Ru, Rh, Ir and NiAl, derived from measurements (three are those of functionals that match molecular beams, one of them RPBE), the mean absolute error was 0.41 eV (46% of the mean size) in rev-vdW-DF2, 0.50 (55%) in r²SCAN+rVV10, 0.35 (39%) in optB88-vdW and 0.16 (18%) in RPBE. On average rev-vdW-DF2 put the 7 from the gas 0.56 eV (77%) too low, the 5 splittings on the surface 0.29 eV (31%) too low and the 3 recombinations 0.28 eV (22%) too high. In rev-vdW-DF2, 29 differences between them of over 0.2 eV (0.87 on average) were 58% off, and 86% had the right sign. So rev-vdW-DF2 missed our pass mark (0.2 eV and 25%, with differences under 50% off and 85% right in sign). RPBE met it. Trends between faces are barely tested. No measured case had a halogen, a precursor or a large ligand, or was on Mo or a silicide.", "A random 162 steps were searched again on PET-MAD alone, about three times as hard and from another seed. In rev-vdW-DF2 its top was over 0.1 eV lower (about 14% of a typical barrier) in 24, and that much higher in 11. Only 10 of the lower ones were converged saddles that lead to the products, and those were at most 0.5 eV lower.", "As a test of the program alone, VASP made r²SCAN+rVV10 single points on the same structures for 1099 steps of smaller fragments without spin. Its barriers differed from our DFT code's by a mean 0.004 eV (0.6% of their mean size), and by at most 0.03."], "outcome": "The top is a saddle that was converged on DFT's forces, with a negative curvature along its mode. DFT relaxations from its two sides gave the structures before and after it. Those could stop at 0.05 eV/Å, so either may be a shelf and no true minimum. It's the highest point of a path of several stages, not all of which DFT followed.", "top_above_the_reactants_eV": {"rev-vdW-DF2": 1.3, "r²SCAN+rVV10": 1.6, "optB88-vdW": 1.25, "RPBE": 1.13, "range": "0.47 eV, 36% of their mean size (0.35 eV without RPBE)"}, "reaction_energy_eV": {"rev-vdW-DF2": 0.24, "r²SCAN+rVV10": 0.34, "optB88-vdW": 0.16, "RPBE": 0.13, "range": "0.21 eV, 97% of their mean size (0.18 eV without RPBE)", "signs": "agree"}, "rates": {"about": "By transition-state theory, at kT/h over the highest in free energy of the top and the two sides, with no tunnelling, diffusion or count of equivalent paths. Where two fragments meet, a constant is per site, and is to be multiplied by both coverages. The adsorbate's atoms vibrate harmonically on a rigid slab, with imaginary modes and those under 50 cm⁻¹ raised to that, which understates the entropy of what is loosely bound.", "°C": [200, 300, 400], "forward": {"rev-vdW-DF2_zero_point_change_to_the_top_eV": 0.1, "rev-vdW-DF2_prefactor_over_the_top_at_300_°C_per_s": "1.5e+13", "log10_rate_constant_per_s": {"rev-vdW-DF2": [-1.8, 0.9, 2.7], "r²SCAN+rVV10": [-5.0, -1.8, 0.5], "optB88-vdW": [-1.3, 1.3, 3.1], "RPBE": [0.0, 2.4, 4.0], "range": [5.0, 4.2, 3.5], "range_without_RPBE": [3.7, 3.1, 2.6]}}, "backward": {"rev-vdW-DF2_zero_point_change_to_the_top_eV": -0.07, "rev-vdW-DF2_prefactor_over_the_top_at_300_°C_per_s": "2.8e+13", "log10_rate_constant_per_s": {"rev-vdW-DF2": [2.9, 4.8, 6.1], "r²SCAN+rVV10": [0.7, 2.9, 4.6], "optB88-vdW": [2.5, 4.4, 5.8], "RPBE": [3.5, 5.3, 6.5], "range": [2.8, 2.4, 1.9], "range_without_RPBE": [2.2, 1.9, 1.5]}}}, "in_rev-vdW-DF2": {"apart": {"SiN(CH3)2*": "Si to 3 Si and 2 Ta", "H*": "H to 1 Si and 1 Ta", "HN(CH3)2*": "N to 1 Si", "Si*": "Si to 3 Si and 1 Ta"}, "along_the_path": {"before": {"eV_against_the_top_on_the_structures_mesh": -0.96, "parting_N5–Si10_Å": 1.96, "forming_N5–H11_Å": 1.03, "bonded": "Si to 3 Si and 2 Ta"}, "top": {"eV_against_the_top_on_the_structures_mesh": 0.0, "parting_N5–Si10_Å": 3.06, "forming_N5–H11_Å": 1.03, "bonded": "Si to 2 Si and 2 Ta"}, "after": {"eV_against_the_top_on_the_structures_mesh": -0.58, "parting_N5–Si10_Å": 3.51, "forming_N5–H11_Å": 1.03, "bonded": "N to 1 Si; Si to 2 Si and 2 Ta"}}, "at_the_top": {"bonds_to_the_slab_Å": {"Si10–Si(s)": [2.51, 2.58], "Si10–Ta(s)": [2.77, 2.91]}, "own_bonds_Å": {"C1–N5": 1.46, "N5–C6": 1.46}, "bader_charge_e": -0.01, "bader_charges_e": {"C1": 0.33, "N5": -0.98, "C6": 0.33, "Si10": -0.06}, "work_function_eV": {"clean": 4.94, "with_it": 4.54}, "d_band_centre_of_the_bonded_atoms_when_clean_eV": 0.59, "largest_move_of_a_slab_atom_Å": 0.07, "wavenumbers_cm-1": "70i 43 67 83 114 121 152 157 216 232 278 388 795 916 1000 1055 1124 1141 1221 1385 1407 1412 1428 1440 1452 1454 2878 2882 2966 2971 3008 3012 3318", "structure_Å": "C1 0.00 0.00 3.10; H2 -0.38 1.01 3.32; H3 -0.75 -0.52 2.48; H4 0.12 -0.54 4.06; N5 1.26 0.11 2.36; C6 2.34 0.66 3.17; H7 2.53 0.07 4.08; H8 2.08 1.69 3.47; H9 3.27 0.70 2.57; Si10 1.04 2.65 0.67; H11 1.54 -0.81 1.99; Ta(s) -0.54 2.20 -1.57; Ta(s) 2.48 1.02 -1.26; Si(s) 0.33 4.66 -0.66; Si(s) 3.25 3.46 -0.38"}}, "run_times": ["a search for a fragment's poses with the learned potential PET-MAD (97 atoms): 524 s on 16 vCPUs (AMD EPYC).", "a search for a step's saddles with the learned potential PET-MAD (98 atoms): 3,975 s on 16 vCPUs (AMD EPYC).", "rev-vdW-DF2 search for a saddle and its ends in our DFT code, with the learned potential PET-MAD choosing the steps (98 atoms): 1,631 s on 16 vCPUs (AMD EPYC).", "rev-vdW-DF2 relaxation of a slab in our DFT code (87 atoms): 36 s on 16 vCPUs (AMD EPYC).", "rev-vdW-DF2 single point on a slab in our DFT code, with a search for lower electronic states, 3 runs (87 to 98 atoms): 24 to 328 s each on 16 vCPUs (AMD EPYC).", "r²SCAN+rVV10 single point on a slab in our DFT code, with a search for lower electronic states, 2 runs (87 to 98 atoms): 135 to 468 s each on 16 vCPUs (AMD EPYC, Intel Xeon).", "optB88-vdW single point on a slab in our DFT code, with a search for lower electronic states, 2 runs (87 to 98 atoms): 43 to 86 s each on 16 vCPUs (AMD EPYC).", "RPBE single point on a slab in our DFT code, with a search for lower electronic states, 2 runs (87 to 98 atoms): 48 to 91 s each on 16 vCPUs (AMD EPYC, Intel Xeon).", "searches for saddles and their ends with a learned potential, and not DFT (98 atoms): 25 s on one shared H100.", "rev-vdW-DF2 force constants of an adsorbate by finite differences in our DFT code, 2 runs (98 atoms): 748 to 940 s each on 16 vCPUs (AMD EPYC, Intel Xeon)."]}